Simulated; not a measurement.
{"formula": "MgPdSn2", "space_group": "Cmcm", "property": "Bader charges", "method": {"name": "r²SCAN, with Bader's analysis of the density", "program": "our DFT code", "known_error": "In our tests on over 100 crystals, our DFT code's and VASP's mean charges of an element differed by 0.01 e in the median, and by about 0.3 e at most, in perchlorates, where our DFT code's match a calculation with all the electrons."}, "notes": ["A Bader charge is not an oxidation state: in a salt it's usually smaller, and in an alloy it also counts how the atoms share the space.", "Our own script averages the atoms' charges, and gives any maximum of the density on a bond between two like atoms of a non-metal or metalloid to those atoms.", "Electrons between the atoms, as in an electride, count as an atom's unless the density has a maximum there.", "The values leave out spin–orbit coupling.", "The remaining notes are on the crystal's structure and ground state.", "r²SCAN puts grey tin, the reference for Sn, about 0.1 eV per atom too far below white tin, the metal (against the real difference in Mehl et al., arXiv:2010.07168). So a metal's formation energy can be about 0.1 eV too high for each Sn atom, as our fit to measured intermetallics also finds, with a wide scatter. That changes its energy above the hull only where elemental Sn is a competing phase."], "structure": {"cell": {"a": 4.152, "b": 9.991, "c": 8.324}, "sites": [["Mg", "4c", 0, 0.0664, 0.25], ["Pd", "4c", 0, 0.7796, 0.25], ["Sn", "8f", 0, 0.3579, 0.0473]], "relaxed_in": "r²SCAN", "starting_structure": "a guess, made by putting other elements into another crystal's structure, and relaxing or resizing it with learned potentials"}, "values": {"mean_charges_e": {"Mg": 1.53, "Pd": -1.34, "Sn": -0.1}, "mean_basin_volumes_Å3": {"Mg": 7.9, "Pd": 25.6, "Sn": 26.4}}, "ground_state": {"method": "r²SCAN", "program": "our DFT code", "energy_above_hull_meV_per_atom": 92, "magnetic_order": "none"}, "run_times": {"this_property": ["Our DFT code, r²SCAN single point with Bader charges (8 atoms, 576 k-points): 56 s on 4 vCPUs (Intel Xeon)."]}}